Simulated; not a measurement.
{"formula": "SrCaCoN2", "space_group": "C2/m", "property": "phonon spectrum", "method": {"name": "harmonic phonons by finite displacements in r²SCAN", "program": "The DFT code for the forces and phonopy 4.13 for the interpolation, with our own scripts for the force constants and sums", "known_error": "In our tests of r²SCAN on magnetic insulators, mostly with a U, the highest optical frequency at Γ, without any longitudinal shift, was typically 1% from the measured one and at worst 35% (17 crystals), and the entropy, which lacks the spins' part, up to 22% too low (4)."}, "notes": ["The force constants are from frozen waves at 6 distinct wavevectors, on a superlattice that is at least 9 Å across.", "The LO–TO splitting is from Born charges and ε∞ found by perturbation theory with PBEsol+U, on the crystal as relaxed in PBEsol+U, with a U of 3.32 eV on Co, so the longitudinal modes and the highest frequency are less sure than the rest.", "The optical frequencies at Γ are without the shift of the longitudinal modes.", "The sums over the modes are given whether or not the crystal survives to each temperature, and leave out anharmonicity, thermal expansion and the spins' part.", "An instability between the calculated wavevectors could be missed, as could a weak one to a uniform strain.", "The Debye temperature is that of a Debye spectrum with the same mean frequency, and can lie far from the usual one, which rests on the sound waves.", "The dispersion's lines are in the reciprocal axes of the conventional cell, and run from Γ up to the wave that doubles the primitive cell. A point with * is interpolated, which is least sure for the lowest branches, and can make a real mode imaginary. At ζ = 0 the longitudinal modes have their shift for that direction. On a superlattice under 10 Å across, a low mode with * can be off by half or more, as one was in our test of HfVGe. Here the interpolation may well make the lowest modes too soft.", "Wavevectors q are in the reciprocal axes of the conventional cell.", "The remaining notes are on the crystal's structure and ground state.", "r²SCAN can choose the wrong magnetic order, or give one to a crystal that really has none."], "caution": "Some of these results are doubtful; see the notes after them.", "values": {"has_imaginary_modes": false, "highest_frequency_cm-1": 683, "optical_frequencies_at_gamma_cm-1": [97, 117, 125, 146, 149, 152, 166, 172, 184, 185, 215, 234, 247, 255, 281, 309, 310, 331, 338, 364, 371, 387, 418, 546, 587, 630, 664], "highest_longitudinal_frequency_at_gamma_cm-1": 682, "frequencies_at_zone_boundary_cm-1": {"q = (1, 0, 1/2)": [38, 63, 83, 94, 95, 122, 134, 144, 146, 159, 174, 188, 214, 214, 244, 249, 269, 282, 305, 314, 316, 330, 371, 372, 392, 432, 564, 580, 657, 658], "q = (1/2, 1/2, 1/2)": [41, 96, 107, 114, 124, 132, 145, 150, 154, 164, 167, 194, 211, 218, 220, 258, 274, 281, 328, 336, 338, 352, 380, 382, 411, 414, 557, 617, 635, 655], "q = (0, 0, 1/2)": [59, 64, 77, 88, 115, 119, 121, 146, 149, 159, 180, 201, 208, 211, 234, 241, 269, 276, 305, 311, 329, 338, 353, 376, 403, 420, 588, 634, 668, 683], "q = (1/2, 1/2, 0)": [88, 100, 100, 106, 119, 141, 148, 154, 161, 165, 170, 182, 215, 218, 224, 248, 254, 285, 316, 339, 346, 357, 368, 392, 402, 415, 595, 604, 620, 660], "q = (1, 0, 0)": [90, 94, 108, 110, 111, 116, 118, 130, 143, 150, 177, 180, 193, 226, 238, 240, 247, 277, 304, 312, 329, 349, 376, 378, 385, 401, 564, 640, 654, 682]}, "dispersion_cm-1": {"(ζ, 0, 0)": {"ζ = 0": [0, 0, 0, 97, 117, 142, 146, 152, 166, 168, 178, 184, 185, 215, 234, 250, 255, 281, 309, 310, 331, 356, 364, 371, 387, 418, 587, 627, 646, 664], "ζ = 1/2*": [47, 66, 88, 97, 111, 131, 140, 145, 154, 158, 172, 176, 200, 215, 240, 245, 250, 281, 302, 316, 330, 352, 367, 374, 384, 414, 574, 631, 657, 670], "ζ = 1": [90, 94, 108, 110, 111, 116, 118, 130, 143, 150, 177, 180, 193, 226, 238, 240, 247, 277, 304, 312, 329, 349, 376, 378, 385, 401, 564, 640, 654, 682]}, "(0, ζ, 0)": {"ζ = 0": [0, 0, 0, 97, 117, 125, 146, 149, 152, 172, 182, 185, 195, 215, 234, 247, 255, 281, 310, 331, 332, 339, 364, 387, 418, 419, 546, 587, 630, 664], "ζ = 1/2*": [78, 81, 112, 122, 128, 138, 142, 154, 158, 163, 166, 184, 213, 214, 226, 251, 256, 282, 322, 341, 345, 350, 369, 401, 408, 412, 560, 621, 621, 661], "ζ = 1": [90, 94, 108, 110, 111, 116, 118, 130, 143, 150, 177, 180, 193, 226, 238, 240, 247, 277, 304, 312, 329, 349, 376, 378, 385, 401, 564, 640, 654, 682]}, "(0, 0, ζ)": {"ζ = 0": [0, 0, 0, 97, 117, 139, 146, 151, 152, 166, 176, 184, 185, 215, 234, 255, 260, 281, 309, 310, 331, 345, 364, 371, 402, 418, 587, 617, 664, 682], "ζ = 1/4*": [25, 35, 82, 97, 113, 121, 132, 138, 151, 164, 177, 195, 201, 214, 233, 249, 265, 279, 304, 314, 330, 342, 358, 374, 402, 419, 586, 627, 668, 681], "ζ = 1/2": [59, 64, 77, 88, 115, 119, 121, 146, 149, 159, 180, 201, 208, 211, 234, 241, 269, 276, 305, 311, 329, 338, 353, 376, 403, 420, 588, 634, 668, 683]}}, "density_of_states": {"bin_width_cm-1": 40, "percent_of_modes": [1, 4, 11, 14, 10, 9, 8, 6, 10, 7, 5, 0, 0, 1, 4, 4, 5, 0]}, "mean_frequency_cm-1": 279, "mean_frequency_by_element_cm-1": {"Sr": 135, "Ca": 211, "Co": 218, "N": 416}, "debye_temperature_of_the_mean_frequency_K": 536, "widest_gap_cm-1": 114, "branch_groups": [{"branches": 18, "range_cm-1": [0, 285], "kinetic_energy_percent": {"Sr": 32, "Ca": 31, "Co": 29}}, {"branches": 8, "range_cm-1": [302, 432], "kinetic_energy_percent": {"N": 88}}, {"branches": 4, "range_cm-1": [546, 683], "kinetic_energy_percent": {"N": 88, "Co": 11}}], "zero_point_energy_meV_per_atom": 51.9, "vibrational_free_energy_meV_per_atom": {"50 K": 52, "100 K": 49, "200 K": 37, "298 K": 16, "600 K": -88, "1000 K": -283}, "vibrational_entropy_J_per_K_mol_atoms": {"50 K": 1.9, "100 K": 6.9, "200 K": 16.8, "298 K": 24.5, "600 K": 40.3, "1000 K": 52.7}, "isochoric_heat_capacity_J_per_K_mol_atoms": {"50 K": 4.1, "100 K": 10.6, "200 K": 17.8, "298 K": 20.9, "600 K": 23.8, "1000 K": 24.5}, "isochoric_specific_heat_at_298_K_J_per_g_K": 0.488, "mean_on_site_force_constant_N_per_m": {"Sr": 111, "Ca": 117, "Co": 230, "N": 162}, "rms_displacement_along_one_axis_at_298_K_Å": null, "rms_displacement_along_one_axis_at_0_K_Å": null, "rms_displacement_by_axis_at_298_K_Å": null}, "structure": {"cell": {"a": 11.539, "b": 4.99, "c": 7.439, "beta": 127}, "sites": [["Sr", "4i", 0.0669, 0, 0.2934], ["Ca", "4i", 0.3186, 0, 0.9399], ["Co", "4i", 0.3713, 0, 0.3739], ["N", "4i", 0.1915, 0, 0.1033], ["N", "4i", 0.4777, 0, 0.6769]], "relaxed_in": "r²SCAN", "starting_structure": "a calculated one, made by putting other elements into a structure from the Materials Project or the Crystallography Open Database and relaxing it with the learned potential PET-OMat"}, "ground_state": {"method": "r²SCAN", "program": "dft", "energy_above_hull_meV_per_atom": 42, "magnetic_order": "antiferromagnetic"}, "notes_on_the_results": {"notes": ["No mode is imaginary at the wavevectors that were calculated. Between them the interpolation dips to 5i cm⁻¹ in a few modes, which is probably its own error.", "The zone's boundary is listed only where a wave doubles the cell. The softest mode there has 37% of its kinetic energy on Co, 30% on Ca, 18% on Sr and 15% on N.", "The displacements are unsettled and may be far off, and the sums at 50 to 200 K are less sure than the rest, since they rest on the longest waves, which the interpolation makes too soft.", "The forces are those of its calculated antiferromagnetic order at 0 K.", "The remaining notes are on the crystal's structure and ground state.", "Without a U, the gap in r²SCAN of a compound with moments on an open d shell can be several times too narrow."]}, "run_times": {"this_property": ["r²SCAN single point, 83 runs (spin-polarised): from 28 s (20 atoms, 180 k-points) to 3.0 min (40 atoms, 90 k-points) on 16 vCPUs, summing to 2.0 h.", "PBEsol+U single point, 4 runs (20 atoms, spin-polarised): from 7 s (18 k-points, light settings) to 15 s (32 k-points) on 4 vCPUs (AMD EPYC), summing to 46 s.", "PBEsol+U single point, 2 runs (20 atoms, spin-polarised): 11 s (120 k-points) and 16 s (128 k-points) on 16 vCPUs (AMD EPYC).", "PBEsol+U search for the lowest filling of the orbitals, 2 runs (20 atoms, 12 k-points, spin-polarised, light settings): 7 to 24 s each on 4 vCPUs (AMD EPYC).", "PBEsol+U relaxation (20 atoms, 60 k-points, spin-polarised, 8 steps): 22 s on 16 vCPUs (AMD EPYC).", "PBEsol+U single point with band energies, 3 runs (20 atoms, 120 k-points, spin-polarised): from 14 s (bands at 9 k-points) to 46 s (bands at 130 k-points) on 16 vCPUs, summing to 78 s.", "PBEsol+U DFPT permittivity and Born charges with their ground state (20 atoms, 120 k-points, further k-points of its own for the field's response, spin-polarised): 1.7 min on 16 vCPUs (AMD EPYC).", "phonopy, phonon spectrum and thermal properties from given force constants (10 atoms): 4 s on 4 vCPUs (AMD EPYC).", "phonopy, phonon density of states from given force constants (10 atoms): 2 s on 4 vCPUs (AMD EPYC).", "phonopy, phonon dispersion from given force constants (10 atoms): 2 s on 4 vCPUs (Intel Xeon).", "Together these used 32 vCPU-hours."]}}